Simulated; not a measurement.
{"formula": "Ba6Mn5OS15", "space_group": "C222_1", "property": "relaxed structure and formation energy", "method": {"name": "r²SCAN", "program": "dft", "known_error": "On compounds other than oxides and halides in our tests, it missed measured formation enthalpies by 0.06 eV per atom and volumes by 1.6% on average. Its competing phases and elements may have used any of our builds. Put on one zero, their energies agreed within 0.13 meV per atom in nine of ten, but about one magnetic run in fifty ended in another state."}, "notes": ["The hull is built from a list of measured and predicted phases of these elements, in the same method. Most of those were relaxed by a learned potential and then loosely by DFT, which in a few left the potential's cell as it was.", "In our tests the cohesive energies of 22 transition metals missed by 0.4 eV per atom on average, and a compound carries its elements' errors in proportion.", "A label such as Ba1 counts that element's sites, in the structure's order.", "Our list of phases has no other structure of this formula, so none was compared.", "Its gap is called direct or indirect in the zone of the magnetic cell, which is twice as large as the crystal's primitive cell and folds its bands.", "r²SCAN can choose the wrong magnetic order, or give one to a crystal that really has none."], "caution": "Some of these results are doubtful; see the notes after them.", "structure": {"cell": {"a": 6.611, "b": 15.555, "c": 23.623}, "sites": [["Ba", "8c", 0.2012, 0.1426, 0.0229], ["Ba", "8c", 0.2077, 0.0969, 0.8215], ["Ba", "8c", 0.2136, 0.387, 0.827], ["Mn", "4a", 0.6999, 0, 0], ["Mn", "8c", 0.1916, 0.2496, 0.1933], ["Mn", "8c", 0.203, 0.3748, 0.0926], ["O", "4b", 0, 0.2518, 0.25], ["S", "4b", 0, 0.7573, 0.25], ["S", "8c", 0.039, 0.4818, 0.4291], ["S", "8c", 0.0331, 0.265, 0.3842], ["S", "8c", 0.0587, 0.0185, 0.5717], ["S", "8c", 0.0751, 0.2345, 0.6143], ["S", "8c", 0.1997, 0.4091, 0.1898], ["S", "8c", 0.212, 0.1024, 0.1901], ["S", "8c", 0.2011, 0.3481, 0.9949]], "relaxed_in": "r²SCAN", "before_relaxation": {"source": "a guess, made by putting other elements into another crystal's structure, and relaxing or resizing it with learned potentials", "space_group": "C222_1", "cell": {"a": 6.628, "b": 15.564, "c": 23.838}, "sites": [["Ba", "8c", 0.212, 0.1412, 0.0197], ["Ba", "8c", 0.2158, 0.1009, 0.82], ["Ba", "8c", 0.2218, 0.3878, 0.8263], ["Mn", "4a", 0.7117, 0, 0], ["Mn", "8c", 0.1949, 0.2483, 0.1929], ["Mn", "8c", 0.2104, 0.3734, 0.0937], ["O", "4b", 0, 0.2555, 0.25], ["S", "4b", 0, 0.7553, 0.25], ["S", "8c", 0.0253, 0.4844, 0.4283], ["S", "8c", 0.0288, 0.2648, 0.3858], ["S", "8c", 0.0475, 0.0201, 0.572], ["S", "8c", 0.0713, 0.2365, 0.6144], ["S", "8c", 0.2057, 0.4088, 0.1893], ["S", "8c", 0.211, 0.1017, 0.1913], ["S", "8c", 0.2115, 0.3481, 0.9961]]}}, "values": {"formation_energy_eV_per_atom": -1.592, "energy_above_hull_meV_per_atom": 50, "cohesive_energy_eV_per_atom": 4.39, "band_gap_eV": 0.33, "gap_is_direct": false, "least_direct_gap_eV": 0.41, "density_g_per_cm3": 4.36, "volume_Å3_per_atom": 22.49, "magnetic_order": "antiferromagnetic", "kind_of_order_is_decided_in_this_method": true, "net_moment_μB_per_formula_unit": 0.0, "dimensions_of_bonding": 3, "is_polar": false, "nearest_neighbours_Å": {"Mn–O": 1.84, "Mn–S": 2.29, "Ba–S": 3.11}, "neighbours": {"Ba1": "12 S (9 at 3.24 to 3.42 and 3 at 3.98 to 4.00 Å) and 3 Mn (1 at 3.97, 1 at 4.01 and 1 at 4.02 Å) [distorted BaS₁₂ anticuboctahedron]", "Ba2": "9 S at 3.11 to 3.37 Å and 1 O at 3.48 Å", "Ba3": "9 S at 3.20 to 3.57 Å and 1 O at 3.40 Å [1 more S at 4.01 Å]", "Mn1": "6 S (2 at 2.32, 2 at 2.34 and 2 at 2.37 Å) and 2 Mn at 2.93 Å [MnS₆ octahedron, angles 85 to 95°]", "Mn2": "1 O at 1.84 Å and 5 S at 2.29 to 2.48 Å [MnOS₅ octahedron, angles 78 to 100°]", "Mn3": "6 S at 2.30 to 2.38 Å and 1 Mn at 2.93 Å [MnS₆ octahedron, angles 81 to 98°]", "O": "2 Mn at 1.84 Å (178° apart) and 4 Ba (2 at 3.40 and 2 at 3.48 Å)", "S1": "2 Mn at 2.44 Å (174° apart) and 4 Ba (2 at 3.14 and 2 at 3.22 Å)", "S2, S4 and S6": "2 Mn at 2.32 to 2.48 Å (77 to 79° apart) and 4 Ba at 3.17 to 3.57 Å", "S3 and S5": "2 Mn at 2.30 to 2.43 Å (81° apart) and 4 Ba (3 at 3.12 to 3.35 and 1 at 3.98 to 3.99 Å)", "S7": "1 Mn at 2.29 Å and 5 Ba (4 at 3.11 to 3.34 and 1 at 4.00 Å)", "S8": "2 Mn at 2.35 and 2.37 Å (77° apart) and 3 Ba (1 at 3.26, 1 at 3.33 and 1 at 3.34 Å)"}, "shortest_distances_of_other_pairs_Å": {"Ba–Mn": 3.84}, "lowest_mixture_of_other_formulas": [{"formula": "BaMnS3", "space_group": "Pnma", "share_of_atoms": 0.741, "formation_energy_eV_per_atom": -1.486, "structure_is_from": "OQMD"}, {"formula": "Ba2MnS3", "space_group": "Pnma", "share_of_atoms": 0.167, "formation_energy_eV_per_atom": -2.027, "structure_is_from": "the Materials Project"}, {"formula": "BaSO4", "space_group": "Pnma", "share_of_atoms": 0.056, "formation_energy_eV_per_atom": -2.453, "structure_is_from": "the Materials Project"}, {"formula": "BaMnS2", "space_group": "Pnma", "share_of_atoms": 0.037, "formation_energy_eV_per_atom": -1.811, "structure_is_from": "the Materials Project"}], "energy_above_that_mixture_meV_per_atom": 50}, "notes_on_the_results": {"notes": ["DFT reaches this structure both by itself and after a learned potential has taken the relaxation's first steps. No distortion of lower symmetry was looked for, except any that an order of spins or orbitals brings, so the crystal may be unstable against one.", "Through its 12 S, Ba1 shares faces with 7 Ba and 6 Mn, an edge with 1 Ba, and corners with 7 Ba and 5 Mn. Through its 1 O and 9 S, Ba2 shares faces with 7 Ba and 5 Mn, an edge with 1 Ba, and corners with 6 Ba and 4 Mn. Through its 1 O and 9 S, Ba3 shares faces with 7 Ba and 4 Mn, edges with 2 Ba and 1 Mn, and corners with 7 Ba and 3 Mn. Through its 6 S, Mn1 shares faces with 4 Ba and 2 Mn, edges with 2 Ba, and corners with 6 Ba. Through its 1 O and 5 S, Mn2 shares faces with 7 Ba and 1 Mn, and corners with 4 Ba and 2 Mn (Mn–O/S–Mn 174 to 178°). Through its 6 S, Mn3 shares faces with 6 Ba and 2 Mn, and corners with 5 Ba.", "The formation energy is relative to bcc Ba, antiferromagnetic δ-Mn (lower in r²SCAN than its usual form), O₂ molecules and orthorhombic S₈.", "The relaxed crystal is itself among the listed phases, one built by analogy with a form of Ba₆Ti₅OS₁₅.", "In its magnetic order, a distortion shifts atoms by up to 0.01 Å, which is averaged out in the structure that is given.", "Without a U, the gap in r²SCAN of a compound with moments on an open d shell can be several times too narrow."]}, "run_times": {"relaxation_and_ground_state": ["The learned potential PET-OMat, first guess at the structure, which DFT may not use (54 atoms): 8 s on 4 vCPUs (AMD EPYC).", "r²SCAN single point, 85 runs: from 26 s (54 atoms, 20 k-points, light settings) to 2.5 min (108 atoms, 24 k-points, spin-polarised) on 16 vCPUs, summing to 76 min.", "r²SCAN relaxation, 3 runs (spin-polarised): from 53 s (54 atoms, 12 k-points, 5 steps) to 3.9 min (108 atoms, 10 k-points, 6 steps) on 16 vCPUs (AMD EPYC), summing to 7.3 min.", "r²SCAN single point with band energies, 2 runs (108 atoms, 24 k-points, spin-polarised): 7.2 min (bands at 20 k-points) and 8.3 min (bands at 35 k-points) on 16 vCPUs (AMD EPYC).", "Together these used 26 vCPU-hours."]}}